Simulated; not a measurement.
{"formula": "KCaCoCl5", "space_group": "C2/c", "property": "magnetic ordering temperature, exchange couplings and magnons", "method": {"name": "r²SCAN+U+rVV10 (U = 2.3 eV on Co) fit to collinear orders' energies, with a classical Monte Carlo", "program": "The DFT code and UppASD 6.0.2", "known_error": "On oxides and fluorides with a U it was mostly too low, and came within a quarter of the measured ordering temperature for 7 of 9 in our first test but only 1 of 11 in a second, where it gave 0.1 to 2 times the measured one, and it was far too high for a ferromagnetic iodide."}, "notes": ["These values belong to the calculated collinear order, which may well not be the real one, and another order would have others.", "The couplings are from the energies of collinear orders, with the relaxed crystal held. 15 runs were made, in cells of up to 32 atoms. The k-meshes have 12 to 24 points.", "The magnons are from linear spin-wave theory without anisotropy.", "The Curie–Weiss temperature is much rougher than an ordering temperature, and can have the wrong sign where couplings compete.", "A coupling's neighbours are the number of such pairs that an atom of its first site has, on average.", "With the same couplings, quantum spins S would have mean-field and Curie–Weiss temperatures (S + 1)/S times as large as these classical ones.", "With a U the couplings and magnons may still be too strong. Classical spins order too low, which can hide that in the temperature.", "The remaining notes are on the crystal's structure and ground state.", "In our tests on five chlorides and bromides, the gap in r²SCAN with a U was up to 1.5 eV too narrow.", "r²SCAN+U+rVV10 can choose the wrong magnetic order, or give one to a crystal that really has none."], "caution": "The crystal's structure or ground state is in some doubt; see the notes after the results.", "values": {"neel_temperature_K": 0.65, "mean_field_temperature_K": 1.1, "curie_weiss_temperature_K": -1.3, "model_keeps_the_order": true, "magnon_bandwidth_meV": 0.21, "fastest_magnon_speed_km_per_s": 0.13, "slowest_magnon_speed_km_per_s": 0.03, "mean_spins_with_what_they_induce_μB": {"Co": 3.0}, "chief_couplings": [{"pair": "Co–Co", "distance_Å": 7.32, "neighbours": 4, "spins": "opposed", "J_meV": -0.06}, {"pair": "Co–Co", "distance_Å": 7.75, "neighbours": 2, "spins": "parallel", "J_meV": -0.02}, {"pair": "Co–Co", "distance_Å": 8.84, "neighbours": 2, "spins": "opposed", "J_meV": -0.03}]}, "structure": {"cell": {"a": 8.725, "b": 11.749, "c": 9.507, "beta": 112.68}, "sites": [["K", "4e", 0, 0.3503, 0.25], ["Ca", "4a", 0, 0, 0], ["Co", "4e", 0, 0.6828, 0.25], ["Cl", "4e", 0, 0.0934, 0.25], ["Cl", "8f", 0.1249, 0.2085, 0.6267], ["Cl", "8f", 0.1756, 0.4306, 0.9401]], "relaxed_in": "r²SCAN+U+rVV10 (U = 2.3 eV on Co)", "starting_structure": "a calculated one from the Alexandria database"}, "ground_state": {"method": "r²SCAN+U+rVV10", "program": "dft", "energy_above_hull_meV_per_atom": 40, "magnetic_order": "antiferromagnetic", "kind_of_order_is_decided_in_this_method": false}, "notes_on_the_results": {"notes": ["They are fitted to E = −Σ J e·e over pairs of unit vectors, so a positive J favours parallel spins. There are 6 couplings, out to 8.8 Å, which take in those of longer bonds. Of the couplings, 3 are too small to tell from none, and taken as none. The fit misses the energies by 0.01 meV per spin, where those energies span 0.31 meV per spin.", "All of one atom's couplings add up to: Co +0.28 meV. In such a sum each counts as positive where it favours this order. In the model, parallel spins lie 0.31 meV per spin above this order, with the structure held.", "In the model this order is stable against every small turn, so no spiral, canting or other order lies lower.", "The remaining notes are on the crystal's structure and ground state.", "The magnetic order is undecided, since the lowest states are too close to rank with confidence.", "The gap depends on the order: in r²SCAN+U+rVV10 and on the same k-points, another state, with a net moment of 3.0 μB per formula unit, has a gap that is 0.08 eV narrower."]}, "run_times": {"this_property": ["r²SCAN+U+rVV10 single point, 15 runs (spin-polarised): from 12 s (32 atoms, 18 k-points) to 41 s (32 atoms, 12 k-points) on 16 vCPUs, summing to 6.7 min.", "UppASD, classical Heisenberg Monte Carlo temperature scan with the model's ground state and spin waves (4 spins and 16 couplings per cell, supercells of some thousands of spins): 17 s on 16 vCPUs (AMD EPYC).", "Together these used 1.9 vCPU-hours."]}}